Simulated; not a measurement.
{"formula": "Rb3AlP2", "space_group": "Ibam", "property": "band gap", "method": {"name": "HSE06, without phonons or spin–orbit coupling, but for the values that name the coupling", "program": "dft", "known_error": "In our tests on 150 semiconductors to which it gave 1 to 4 eV, HSE06 missed the measured gap by 0.3 eV on average, and was up to about 1 eV too narrow in ionic ones."}, "structure": {"cell": {"a": 7.895, "b": 14.56, "c": 6.522}, "sites": [["Rb", "4a", 0, 0, 0.25], ["Rb", "8j", 0.2143, 0.3202, 0], ["Al", "4b", 0.5, 0, 0.25], ["P", "8j", 0.1677, 0.5866, 0]], "relaxed_in": "r²SCAN+rVV10", "starting_structure": "a calculated one, made by putting other elements into a structure from the Materials Project or the Crystallography Open Database and relaxing it with the learned potential PET-OMat"}, "values": {"band_gap_eV": 1.29, "gap_type": "direct", "valence_top_at": "Γ", "conduction_bottom_at": "Γ", "least_direct_gap_eV": 1.29, "band_gap_with_spin_orbit_eV": 1.29}, "ground_state": {"method": "r²SCAN+rVV10", "program": "dft", "energy_above_hull_meV_per_atom": 12, "band_gap_eV": 0.88, "magnetic_order": "none"}, "notes_on_the_results": {"notes": ["Spin–orbit coupling doesn't change the gap in r²SCAN on this structure, and so is taken not to change HSE06's."]}, "run_times": {"this_property": ["HSE06 single point with band energies (12 atoms, 48 k-points, bands at 5 k-points): 17 s on 16 vCPUs (Intel Xeon 6975P-C).", "r²SCAN single point, 2 runs (12 atoms): 6 s (32 k-points) and 13 s (120 k-points) on 4 vCPUs (Intel Xeon).", "r²SCAN single point with band energies (12 atoms, 72 k-points, bands at 80 k-points): 9 s on 16 vCPUs (Intel Xeon).", "r²SCAN single point with band energies (12 atoms, 72 k-points, bands at 9 k-points): 15 s on 4 vCPUs (Intel Xeon).", "r²SCAN+SOC single point with band energies (12 atoms, 48 k-points, with a search for the band edges over many further k-points): 20 s on 16 vCPUs (Intel Xeon).", "Together these used 15 vCPU-minutes.", "Of these, the runs added for a study of the band edges with spin–orbit coupling (methods run: r²SCAN, r²SCAN+SOC) used 10 vCPU-minutes.", "A calculation may also rest on runs that weren't added for it."]}}